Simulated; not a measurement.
{"formula": "NaLiPu2Se4", "space_group": "Cmcm", "property": "magnetic ground state among collinear orders", "method": {"name": "r²SCAN+rVV10", "program": "dft", "known_error": "On compounds of Ce, Yb and the actinides in our tests, it told rightly whether a magnet has a net moment or is an antiferromagnet in 29 of 41, and gave moments to 30 of 43 that have no magnetic order."}, "notes": ["The moments are spins alone, and a site's is that within a sphere whose radius is about 0.4 of its atom's shortest bond.", "A label such as Se2 counts that element's sites, in the structure's order.", "The values with spin–orbit coupling rest on a further run, with no atom moved and the spins started along c. All the others leave it out. A small change in an actinide's spin doesn't show that the coupling matters little.", "A partly filled 5f shell has several states in r²SCAN, and a calculation can end in one that is up to 0.1 eV per atom above the lowest, with another gap and another ranking of the magnetic orders.", "The moments on plutonium are the spins alone, without the orbital moment, which opposes the spin and is usually as large or larger. The real moments on plutonium, and their order, may be quite different, or they may vanish. With five 5f electrons plutonium's real moment is about 1 μB at most, and with six it is zero, so a larger spin here doesn't mean a larger real moment.", "r²SCAN puts the filled 5f levels of plutonium too high and the empty ones too low, so the real gap may be much wider than r²SCAN's.", "With spin–orbit coupling a gap in r²SCAN+rVV10 is usually too narrow, so it needn't be nearer the real one than the gap without."], "caution": "Some of these results are doubtful; see the notes after them.", "structure": {"cell": {"a": 4.197, "b": 13.719, "c": 14.525}, "sites": [["Na", "4c", 0, 0.1098, 0.25], ["Li", "4c", 0, 0.8452, 0.25], ["Pu", "8f", 0, 0.3672, 0.063], ["Se", "4a", 0, 0, 0], ["Se", "4c", 0, 0.4468, 0.25], ["Se", "8f", 0, 0.2679, 0.6157]], "relaxed_in": "r²SCAN+rVV10", "starting_structure": "a calculated one from the Alexandria database"}, "values": {"magnetic_order": "antiferromagnetic", "kind_of_order_is_decided_in_this_method": true, "net_moment_μB_per_formula_unit": 0.0, "site_moments_μB": {"Pu": [4.8, -4.8], "Se2": [0.04, -0.04]}, "with_spin_orbit": {"sizes_of_spin_moments_μB": {"Pu": 4.63}}, "without_it_on_the_same_k_points": {"sizes_of_spin_moments_μB": {"Pu": 4.8}}, "list_of_orders": [{"order": "the ground state's order (spins opposed in all of the Pu–Pu pairs at 4.08 Å, all at 4.20 Å, none at 4.24 Å, none at 5.41 Å and all at 5.88 Å)", "energy_meV_per_magnetic_atom": -2.7}, {"order": "spins opposed in all of the Pu–Pu pairs at 4.08 Å, none at 4.20 Å, none at 4.24 Å, none at 5.41 Å and all at 5.88 Å", "energy_meV_per_magnetic_atom": -2.6}, {"order": "spins opposed in half of the Pu–Pu pairs at 4.08 Å, half at 4.20 Å, none at 4.24 Å, half at 5.41 Å and half at 5.88 Å", "energy_meV_per_magnetic_atom": -1.0}, {"order": "parallel spins", "energy_meV_per_magnetic_atom": 0}]}, "ground_state": {"method": "r²SCAN+rVV10", "program": "dft", "energy_above_hull_meV_per_atom": 58}, "notes_on_the_results": {"notes": ["By their coarse meshes of k-points, the list's energies can be several meV off.", "Spins are opposed in all of the Pu–Pu pairs at 4.08 Å and in none at 4.20 Å. The spins form alternating (010) layers, 3.2 to 3.6 Å apart. The pairs that Se bridges at over 140° are Pu–Se–Pu at 5.85 Å (180°), all opposed.", "This is the lowest state found from 13 collinear starts. The list's distances and energies, per Pu, are from rougher runs with fewer k-points, on the structure relaxed from parallel spins. With the two compared states relaxed and with the full k-points, this state lies 9.6 meV per Pu below parallel spins. In rougher runs, whose k-points may differ, another magnetic order lies only 0.2 meV per Pu above the one that is given, and has a gap in r²SCAN+rVV10 that is about 0.3 eV narrower. The list leaves out further states, from +0.4 up. In the list, the states at −1.0 and 0 are metals."]}}